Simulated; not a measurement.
{"formula": "InCrF3", "space_group": "P-1", "property": "magnetocrystalline anisotropy and orbital moments", "method": {"name": "r²SCAN with spin–orbit coupling, in the projected form, by second variation", "program": "dft", "known_error": "Our tests hardly cover such a crystal, and so don't give its error. r²SCAN has no unique form for spins that can tilt. On 60 random magnets with small cells, in the DFT code but with older PAW data and coarser k-meshes, the spin–orbit part in its multicollinear form, which we trust less, differed from the projected form's by a median of 21%, and had the other sign for 6. In the projected form, second variation came within 10% of self-consistent runs for 56 of the 58 of those that had both."}, "notes": ["These values belong to the calculated collinear order, which may well not be the real one, and another order would have others.", "Spin–orbit coupling is added to the collinear state by second variation. In r²SCAN the spin moments within atomic spheres are Cr ±2.80 μB. This calculation leaves out the U, so its moments and gap differ from the ground state's. Without spin–orbit coupling, and on a rough k-mesh, the gap is about 1.4 eV.", "An element's sites are numbered as they come in the structure.", "The remaining notes are on the crystal's structure and ground state.", "In our tests on five chlorides and bromides, the gap in r²SCAN with a U was up to 1.5 eV too narrow. We have tested no fluoride, whose gap may be several eV too narrow.", "r²SCAN+U+rVV10 can choose the wrong magnetic order, or give one to a crystal that really has none."], "caution": "Some of these results are doubtful; see the notes after them.", "structure": {"cell": {"a": 4.99, "b": 5.039, "c": 6.471, "alpha": 74.56, "beta": 85.32, "gamma": 80.86}, "sites": [["In", "2i", 0.1441, 0.2392, 0.3847], ["Cr", "2i", 0.4194, 0.7139, 0.1267], ["F", "2i", 0.2324, 0.0919, 0.0508], ["F", "2i", 0.3451, 0.6442, 0.8508], ["F", "2i", 0.497, 0.8015, 0.3855]], "relaxed_in": "r²SCAN+U+rVV10 (U = 1 eV on Cr)", "starting_structure": "a calculated one from the Alexandria database"}, "values": {"anisotropy_constant_MJ_per_m3": 0.47, "anisotropy_energy_meV_per_magnetic_atom": 0.23, "easy_axis": "[1 0.29 −0.33]", "hard_axis": "[−0.32 1 0.04]", "direction_is_clear_of_the_known_error": null, "orbital_moments_μB": {"spins along [1 0.29 −0.33]": {"Cr": -0.03}, "spins along [0.46 −0.31 1]": {"Cr": -0.019}}}, "ground_state": {"method": "r²SCAN+U+rVV10", "program": "dft", "energy_above_hull_meV_per_atom": 154, "magnetic_order": "antiferromagnetic"}, "notes_on_the_results": {"notes": ["In the calculated order, spins are opposed in all of the Cr–Cr pairs at 3.02 Å and in all at 3.11 Å. The real crystal's pattern can be another.", "These values may be far off, even in sign, since it is an insulator whose Cr has 3 of one spin's d orbitals, and none of the other's, over 80% full, but doesn't lie in an octahedron of anions.", "The easiest direction comes out as [1 0.29 −0.33]. Spins along [0.46 −0.31 1] cost 0.226 meV per magnetic atom more, and along [−0.32 1 0.04], the hardest, 0.266. The barrier between the first two is K = 0.47 MJ/m³. In our tests on insulators semilocal functionals have missed by as much as this K, so which direction is easiest is in some doubt.", "In meV per magnetic atom, the energy along [0.46 −0.31 1] less that along [1 0.29 −0.33] is made of +0.226 from spin–orbit coupling in second variation and +0.000 from the dipolar fields between the atoms (without a sample's shape). Half the change in each element's spin–orbit energy is In −0.015, Cr +0.244, F −0.002. That splits what two elements cause together equally between them, and would add up to the first part if second order were exact.", "Orbital moments are means over a site's atoms, projected on orthogonalised (Löwdin) atomic orbitals, in second variation, and positive where parallel to the atom's spin.", "The dipolar part is summed over the spin density of the run without spin–orbit coupling. It leaves out each atom's field on itself, taking an atom to be all the points that lie nearest to it. With touching spheres as the atoms, it would be +0.027 meV per magnetic atom, in place of +0.000.", "In its projected form, r²SCAN sees the spin density only along the direction that is being tested, so a tilt of the spins away from that direction has no exchange field.", "The finest k-mesh has 256 points, with a smearing of 0.05 eV. The directions are compared by their free energies at that smearing. The PAW data and the cutoff, of 627 eV, are the defaults of the DFT code.", "The anisotropy is for 0 K, and includes the dipolar energy. We haven't tested the orbital moments against measurements. The anisotropy belongs to the distorted crystal, and can be quite different in space group C2/m, with which the relaxation began.", "The remaining notes are on the crystal's structure and ground state.", "The crystal's relaxation began in space group C2/m with 10 atoms in the primitive cell, and didn't keep that symmetry.", "The pattern of the opposed spins is in doubt, since the order that was lowest in rougher runs seems to lack a change of structure by which the ground state gained."]}, "run_times": {"this_property": ["r²SCAN single point (20 atoms, 32 k-points, spin-polarised): 48 s on 4 vCPUs (Intel Xeon).", "NumPy and SciPy, dipolar sum over the spin density: 14 s on 4 vCPUs (Intel Xeon).", "r²SCAN single point with force-theorem magnetic anisotropy, continued from the converged state, 2 runs (20 atoms, 32 k-points, spin-polarised): 2.7 min and 10 min (256-point k-mesh for the non-self-consistent bands) on 4 vCPUs (Intel Xeon).", "Together these used 55 vCPU-minutes."]}}